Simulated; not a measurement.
{"formula": "La4BiTe3", "space_group": "Cmmm", "property": "electric field gradients and quadrupole couplings", "method": {"name": "r²SCAN+rVV10", "program": "dft", "known_error": "In our tests on 74 crystals, 83 quadrupole couplings of various elements lay typically 10% from the measured ones, and within 25% four times in five, though small ones can be far off."}, "notes": ["The gradients are for atoms at rest. Vzz is the tensor's principal value of largest size. A coupling is the size of eQVzz/h, for the isotope's tabulated quadrupole moment Q (Stone, IAEA, INDC(NDS)-0833, 2021, and for Bi arXiv:2503.19488). A site's number counts its element's sites in the structure's order. The gradients are calculated with harder PAW data than usual, which can change the gradients at elements other than Bi by about a tenth.", "Spin–orbit coupling is left out, which can move the gradients at and beside Bi and Te. In our tests it moved some heavy elements' by next to nothing, and Bi's in Bi₂Se₃ by over half."], "caution": "Some of these results are doubtful; see the notes after them.", "values": {"sites": {"La1": {"Vzz_1e21_V_per_m2": 2.24, "asymmetry": 0.05, "isotope": "139La", "quadrupole_coupling_size_MHz": 11.1, "highest_NQR_line_MHz": 2.39}, "La2": {"Vzz_1e21_V_per_m2": -2.18, "asymmetry": 0.04, "isotope": "139La", "quadrupole_coupling_size_MHz": 10.9, "highest_NQR_line_MHz": 2.33}, "Bi": {"Vzz_1e21_V_per_m2": -1.71, "asymmetry": 0.23, "Vzz_axis": "along c", "isotope": "209Bi", "quadrupole_coupling_size_MHz": 17.4, "highest_NQR_line_MHz": 2.89}, "Te1": {"Vzz_1e21_V_per_m2": -1.2, "asymmetry": 0.03}, "Te2": {"Vzz_1e21_V_per_m2": -1.27, "asymmetry": 0.49}}}, "structure": {"cell": {"a": 9.19, "b": 13.008, "c": 4.602}, "sites": [["La", "4g", 0.25, 0, 0], ["La", "4j", 0, 0.25, 0.5], ["Bi", "2c", 0.5, 0, 0.5], ["Te", "2d", 0, 0, 0.5], ["Te", "4e", 0.25, 0.25, 0]], "relaxed_in": "r²SCAN+rVV10", "starting_structure": "a calculated one from the Alexandria database"}, "ground_state": {"method": "r²SCAN+rVV10", "program": "dft", "energy_above_hull_meV_per_atom": 1, "magnetic_order": "none"}, "notes_on_the_results": {"notes": ["At Bi, a coarser mesh of k-points changes the gradient by 18%.", "By Löwdin's projections, Bi's p orbital along the axis of Vzz holds 1.28 electrons, and the two across it 1.28 each on average. These counts move charge from anions to cations, so they compare only between sites with like neighbours, and to about 0.03 electron. In our tests an imbalance of under 0.2 electron followed the gradient poorly.", "At La1, La2, Te1 and Te2, a coarser mesh of k-points may change the gradient by up to a quarter, or by 0.04 × 10²¹ V/m² where it is small."]}, "run_times": {"this_property": ["r²SCAN+rVV10 single point with electric field gradients, 2 runs (8 atoms, 800 eV cutoff): 38 s (704 k-points) and 69 s (1,458 k-points) on 16 vCPUs (AMD EPYC).", "r²SCAN+rVV10 single point (8 atoms, 336 k-points): 16 s on 16 vCPUs (AMD EPYC).", "Together these used 33 vCPU-minutes."]}}